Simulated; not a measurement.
{"fragment": "CH3OH", "formula": "CH4O", "covered_by": "Cl*, 6 in the cell, or 5.3 a nm²", "face": "Mo(110)", "about": "Part of a network of reactions for the thermal atomic layer deposition of Mo on itself. The slab was cut from the crystal at rev-vdW-DF2's lattice (a = 3.149 Å), and is 6.7 Å thick, with its lowest 50% of atoms held. In rev-vdW-DF2's tests of this slab with Cl, CO and an adatom, a finer k-mesh than the energies' moved an energy of adsorption by up to 0.03 eV (1.5%), a wider cell (where the site was the same) by 0.02 eV (0.8%), and more held layers by 0.02 eV (0.9%), where the percentages are of those energies' mean size. ", "method": "Plane-wave PAW DFT in our DFT code. rev-vdW-DF2 made the structures and vibrations, from starts that learned potentials proposed, and r²SCAN+rVV10, optB88-vdW and RPBE are single points on those structures. optB88-vdW is close kin to rev-vdW-DF2, so their agreement shows little. RPBE has no dispersion, so it binds large fragments too weakly, to the slab and to each other. A star marks what is adsorbed. Energies are electronic, with no zero-point energy unless they say so. PET-MAD ran with D3 dispersion. The slab is Mo64, with its lowest 32 atoms held, in a cell of 1.12 nm² by 25 Å, with a dipole correction. Its k-mesh is 2×2 shifted for structures and 3×3 for energies, which are extrapolated from a Gaussian smearing of 0.2 eV. Each energy had a search for lower electronic states. rev-vdW-DF2's also tested for a magnet, and the other methods have spin only where it found one. In a bond or a structure the slab's atoms are marked (s) and the layer's (l), and z is from the slab's highest atom under the layer alone. Atoms count as bonded within 1.22 times the sum of their covalent radii plus 0.1 Å, and hollows of different stacking aren't told apart. Wavenumbers are with the slab held still, so by the reduced mass the stretch of a bond to one of its atoms is too low, by up to about half where that atom is much the lighter. The layer is held still too, so the stretch of a heavy atom's bond to one of its light atoms can be several times too low. The layer's copies are spectators, and whatever the equation names is added to them. Every structure has that same count, which stay whole on the slab but are arranged anew, and its energy is taken against the layer alone, as its own search arranged it, which needn't be the lowest way. What is added can squeeze the spectators into the rest of a small cell, which can cost more than on a wide face at this coverage. Only a metal atom that is added, bare or in a complex, may bond to spectators, and not if one of its ligands is their like. Any other bond to one counts as another species, and so as another step. Whether such a layer would form, or last at a process's temperature, isn't tested here.", "the_layer_alone_in_rev-vdW-DF2": {"copies_by_their_bonds": {"Cl to 3 Mo": 6}}, "known_errors": ["Against 9 binding energies of H, O and small molecules on Ru, Rh and Ir, derived from measurements, the mean absolute error was 0.33 eV (29% of the mean size) in rev-vdW-DF2, 0.49 (43%) in r²SCAN+rVV10, 0.33 (29%) in optB88-vdW and 0.29 (25%) in RPBE. In rev-vdW-DF2, all of them were too strong. RPBE's error is mostly that of NH₃ and two alkanes, which it binds too weakly or not at all. In rev-vdW-DF2, 7 differences between them of over 0.2 eV (0.61 on average) were 25% off, and 100% had the right sign. So rev-vdW-DF2 missed our pass mark (0.2 eV and 25%, with differences under 50% off and 85% right in sign). Trends between faces are barely tested. No measured case had a halogen, a precursor or a large ligand, or was on Mo or a compound.", "That check is of clean faces. Among spectators only two values were checked, water's binding among O on Ru and CO's barrier to burning among O on Rh (with 0.44 of a layer, against the measured 0.5), and the mean absolute error was 0.18 eV (20% of the mean size) in rev-vdW-DF2, 0.33 (37%) in r²SCAN+rVV10, 0.18 (21%) in optB88-vdW and 0.27 (30%) in RPBE. These are too few for a pass.", "A lower arrangement may exist. A fragment that is no step's reactant has seldom had such a start.", "Of 161 random states and tops on covered faces, a search twice as long from another seed found one lower by over 0.1 eV for 29 (18%), by 1.12 eV at most, and only a higher one for 25. It found one for 1 of the 2 that had none.", "In 14 random cases with no spin in the narrower cells, VASP's r²SCAN+rVV10 gave the saddles' heights over their two ends within 0.008 eV of this program's on average (1.0% of their mean size), and 0.04 eV at worst."], "search": "The learned potential PET-MAD relaxed 72 starts, and then 32 changes to the lowest. Another learned potential relaxed the lowest again. DFT relaxed 4 of the proposed structures.", "reaction": "CH3OH(g) → CH3OH*", "its_energy_eV": {"covered": {"rev-vdW-DF2": -0.67, "r²SCAN+rVV10": -0.78, "optB88-vdW": -0.75, "RPBE": 0.04, "range": "0.82 eV, 146% of their mean size (0.11 eV without RPBE)", "signs": "differ, but only by RPBE's"}, "clean": {"rev-vdW-DF2": -0.84, "r²SCAN+rVV10": -0.96, "optB88-vdW": -0.87, "RPBE": -0.27}}, "rise_from_the_clean_face_eV": {"rev-vdW-DF2": 0.17, "r²SCAN+rVV10": 0.18, "optB88-vdW": 0.12, "RPBE": 0.32, "range": "0.20 eV, 101% of their mean size (0.06 eV without RPBE)", "signs": "agree"}, "in_rev-vdW-DF2": {"bonded": "O to 1 Mo", "bonded_on_the_clean_face": "O to 1 Mo", "bonds_to_the_slab_Å": {"O5–Mo(s)": [2.24]}, "own_bonds_Å": {"C1–H2": 1.1, "C1–H3": 1.1, "C1–H4": 1.1, "C1–O5": 1.44, "O5–H6": 0.99}, "bader_charge_e": 0.0, "bader_charges_e": {"C1": 0.45, "H2": 0.03, "H3": 0.03, "H4": 0.04, "O5": -1.12, "H6": 0.58}, "work_function_eV": {"the_layer_alone": 4.61, "with_it": 4.15}, "wavenumbers_cm-1": "82 101 149 191 202 306 598 978 1087 1132 1349 1413 1432 1444 2937 3012 3046 3269", "to_the_nearest_spectators_Å": ["H6–Cl(l) 2.04", "H4–Cl(l) 3.01", "O5–Cl(l) 3.26"], "structure_Å": "C1 0.00 0.00 3.20; H2 0.43 -0.31 4.17; H3 -1.10 0.01 3.25; H4 0.36 1.00 2.94; O5 0.46 -0.90 2.17; H6 0.25 -1.83 2.43; Mo(s) 0.21 -0.76 -0.05; Cl(l) -0.20 -3.79 2.05; Cl(l) -1.88 2.67 1.83; Cl(l) 3.20 0.84 1.83"}, "run_times": ["a search for a fragment's layers with the learned potential PET-MAD (80 atoms): 1,005 s on 16 vCPUs (AMD EPYC).", "anneals by molecular dynamics, and relaxations with a learned potential, and not DFT (70 atoms): 75 s on one shared H100.", "relaxations with a learned potential, and not DFT, 2 runs (70 to 76 atoms): 1 to 2 s each on one shared H100.", "rev-vdW-DF2 relaxation of a slab in our DFT code, 8 runs (70 to 76 atoms): 36 to 332 s each on 16 vCPUs (AMD EPYC, Intel Xeon).", "rev-vdW-DF2 single point on a slab in our DFT code, with a search for lower electronic states, 4 runs (70 to 76 atoms): 19 to 531 s each on 16 vCPUs (AMD EPYC, Intel Xeon).", "a search for a fragment's poses with the learned potential PET-MAD (70 atoms): 112 s on 16 vCPUs (AMD EPYC).", "a search for a fragment's poses among spectators with the learned potential PET-MAD (76 atoms): 343 s on 16 vCPUs (Intel Xeon).", "r²SCAN+rVV10 single point on a slab in our DFT code, with a search for lower electronic states, 2 runs (70 to 76 atoms): 121 to 178 s each on 16 vCPUs (AMD EPYC).", "optB88-vdW single point on a slab in our DFT code, with a search for lower electronic states, 2 runs (70 to 76 atoms): 42 to 76 s each on 16 vCPUs (AMD EPYC).", "RPBE single point on a slab in our DFT code, with a search for lower electronic states, 2 runs (70 to 76 atoms): 31 to 82 s each on 16 vCPUs (AMD EPYC, Intel Xeon).", "rev-vdW-DF2 force constants of an adsorbate by finite differences in our DFT code (76 atoms): 883 s on 16 vCPUs (AMD EPYC)."]}